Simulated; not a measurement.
{"step": "CH3NC(CH3)NCH2* → CH3NC(CH3)NCH* + H*", "face": "Cu(111)", "about": "Part of a network of reactions for the thermal atomic layer deposition of Cu on itself. The slab was cut from the crystal at rev-vdW-DF2's lattice (a = 3.608 Å), and is 6.2 Å thick, with its lowest 50% of atoms held. In rev-vdW-DF2's tests of this slab with Cl, CO and an adatom, a finer k-mesh than the energies' moved an energy of adsorption by up to 0.02 eV (1.4%), a wider cell (where the site was the same) by 0.03 eV (2.2%), and more held layers by 0.04 eV (3.0%), where the percentages are of those energies' mean size.", "method": "Plane-wave PAW DFT in our DFT code. rev-vdW-DF2 made the structures and vibrations, from starts that learned potentials proposed, and r²SCAN+rVV10, optB88-vdW and RPBE are single points on those structures. optB88-vdW is close kin to rev-vdW-DF2, so their agreement shows little, and RPBE has no dispersion, so it binds large fragments too weakly. A star marks what is adsorbed. Each fragment is alone in its cell on a clean face, where a film that grows is crowded and rough. Energies are electronic, with no zero-point energy unless they say so. The slab is Cu64, with its lowest 32 atoms held, in a cell of 0.90 nm² by 25 Å, with a dipole correction. Its k-mesh is 2×2 shifted for structures and 4×4 shifted for energies, which are extrapolated from a Gaussian smearing of 0.2 eV. Each energy had a search for lower electronic states. rev-vdW-DF2's also tested for a magnet, and the other methods have spin only where it found one. Wavenumbers are with the slab held still, so by the reduced mass the stretch of a bond to one of its atoms is too low, by up to about half where that atom is much the lighter. Reactants and products are each at their lowest found, and apart, from runs that aren't among those timed here. Free molecules and solids were relaxed in rev-vdW-DF2 too, in cells and meshes of their own, and each method has one cutoff for them and the slab. Atoms count as bonded within 1.22 times the sum of their covalent radii plus 0.1 Å, and hollows of different stacking aren't told apart.", "search": "The learned potential PET-MAD began 18 scans and 40 guesses with the bonds half made, and refined the lowest, which it also tried at 24 other places. Another learned potential climbed from 32 copies of the lowest tops. DFT tried 3 of the lowest paths, and a lower one may exist. Moves between sites and conformers are taken to be faster than the step. One calculator jumped between all these structures, which is the likely cause of any warning on its trajectory's energy.", "known_errors": ["Against 15 barriers of small molecules on Ru, Rh, Ir and NiAl, derived from measurements (three are those of functionals that match molecular beams, one of them RPBE), the mean absolute error was 0.41 eV (46% of the mean size) in rev-vdW-DF2, 0.50 (55%) in r²SCAN+rVV10, 0.35 (39%) in optB88-vdW and 0.16 (18%) in RPBE. On average rev-vdW-DF2 put the 7 from the gas 0.56 eV (77%) too low, the 5 splittings on the surface 0.29 eV (31%) too low and the 3 recombinations 0.28 eV (22%) too high. In rev-vdW-DF2, 29 differences between them of over 0.2 eV (0.87 on average) were 58% off, and 86% had the right sign. So rev-vdW-DF2 missed our pass mark (0.2 eV and 25%, with differences under 50% off and 85% right in sign). RPBE met it. Trends between faces are barely tested. No measured case had a halogen, a precursor or a large ligand, or was on Mo or a silicide.", "A random 162 steps were searched again on PET-MAD alone, about three times as hard and from another seed. In rev-vdW-DF2 its top was over 0.1 eV lower (about 14% of a typical barrier) in 24, and that much higher in 11. Only 10 of the lower ones were converged saddles that lead to the products, and those were at most 0.5 eV lower.", "As a test of the program alone, VASP made r²SCAN+rVV10 single points on the same structures for 1099 steps of smaller fragments without spin. Its barriers differed from our DFT code's by a mean 0.004 eV (0.6% of their mean size), and by at most 0.03."], "outcome": "The top is a saddle that was converged on DFT's forces, with a negative curvature along its mode. DFT relaxations from its two sides gave the structures before and after it. Those could stop at 0.05 eV/Å, so either may be a shelf and no true minimum.", "top_above_the_reactants_eV": {"rev-vdW-DF2": 1.14, "r²SCAN+rVV10": 1.11, "optB88-vdW": 1.23, "RPBE": 1.22, "range": "0.12 eV, 10% of their mean size (0.12 eV without RPBE)"}, "top_above_the_free_molecule_eV": {"rev-vdW-DF2": -0.4, "r²SCAN+rVV10": -0.92, "optB88-vdW": -0.33, "RPBE": 1.13, "range": "2.05 eV, 295% of their mean size (0.59 eV without RPBE)", "signs": "differ, but only by RPBE's"}, "reaction_energy_eV": {"rev-vdW-DF2": 0.55, "r²SCAN+rVV10": 0.44, "optB88-vdW": 0.6, "RPBE": 0.58, "range": "0.16 eV, 29% of their mean size (0.16 eV without RPBE)", "signs": "agree"}, "rates": {"about": "By transition-state theory, at kT/h over the highest in free energy of the top and the two sides, with no tunnelling, diffusion or count of equivalent paths. Where two fragments meet, a constant is per site, and is to be multiplied by both coverages. The adsorbate's atoms vibrate harmonically on a rigid slab, with imaginary modes and those under 50 cm⁻¹ raised to that, which understates the entropy of what is loosely bound.", "°C": [200, 300, 400], "forward": {"rev-vdW-DF2_zero_point_change_to_the_top_eV": -0.17, "rev-vdW-DF2_prefactor_over_the_top_at_300_°C_per_s": "9.9e+12", "log10_rate_constant_per_s": {"rev-vdW-DF2": [2.6, 4.5, 5.8], "r²SCAN+rVV10": [2.9, 4.8, 6.1], "optB88-vdW": [1.7, 3.7, 5.2], "RPBE": [1.8, 3.8, 5.3], "range": [1.2, 1.1, 0.9], "range_without_RPBE": [1.2, 1.1, 0.9]}}, "backward": {"rev-vdW-DF2_zero_point_change_to_the_top_eV": -0.04, "rev-vdW-DF2_prefactor_over_the_top_at_300_°C_per_s": "8.1e+12", "log10_rate_constant_per_s": {"rev-vdW-DF2": [6.9, 8.0, 8.8], "r²SCAN+rVV10": [6.1, 7.3, 8.2], "optB88-vdW": [6.6, 7.7, 8.6], "RPBE": [6.5, 7.7, 8.5], "range": [0.8, 0.7, 0.6], "range_without_RPBE": [0.8, 0.7, 0.6]}}, "from_the_gas": {"about": "Of an ideal gas that is trapped at every collision, and then either leaves or takes this step, on 15 sites a nm².", "collisions_per_site_and_s_at_10_Pa": [8800.0, 8000.0, 7400.0], "log10_chance_per_collision": {"rev-vdW-DF2": [-0.4, -1.0, -1.5], "r²SCAN+rVV10": [0.0, 0.0, 0.0], "optB88-vdW": [-1.0, -1.6, -2.1], "RPBE": [-16.4, -14.4, -12.9], "range": [16.4, 14.4, 12.9], "range_without_RPBE": [1.0, 1.6, 2.1]}}}, "in_rev-vdW-DF2": {"apart": {"CH3NC(CH3)NCH2*": "C to 1 Cu; N to 2 Cu; N to 1 Cu", "CH3NC(CH3)NCH*": "C to 2 Cu; N to 2 Cu; N to 1 Cu", "H*": "H to 3 Cu"}, "along_the_path": {"before": {"eV_against_the_top_on_the_structures_mesh": -1.08, "parting_C1–H3_Å": 1.1, "bonded": "C to 1 Cu; N to 2 Cu; N to 1 Cu"}, "top": {"eV_against_the_top_on_the_structures_mesh": 0.0, "parting_C1–H3_Å": 1.72, "bonded": "C to 2 Cu; H to 1 Cu; N to 2 Cu; N to 1 Cu"}, "after": {"eV_against_the_top_on_the_structures_mesh": -0.53, "parting_C1–H3_Å": 2.83, "bonded": "C to 2 Cu; H to 3 Cu; N to 2 Cu; N to 1 Cu"}}, "at_the_top": {"bonds_to_the_slab_Å": {"C1–Cu(s)": [1.96, 2.21], "H3–Cu(s)": [1.6], "N4–Cu(s)": [2.0, 2.26], "N10–Cu(s)": [2.03]}, "own_bonds_Å": {"C1–N4": 1.35, "N4–C5": 1.38, "C5–C6": 1.5, "C5–N10": 1.3, "N10–C11": 1.46}, "bader_charge_e": -0.65, "bader_charges_e": {"C1": 0.23, "N4": -1.18, "C5": 1.01, "C6": 0.02, "N10": -1.11, "C11": 0.33}, "work_function_eV": {"clean": 5.02, "with_it": 3.51}, "d_band_centre_of_the_bonded_atoms_when_clean_eV": -2.44, "largest_move_of_a_slab_atom_Å": 0.19, "wavenumbers_cm-1": "992i 54 82 95 108 123 140 189 211 249 292 340 479 527 542 594 637 782 815 967 1000 1060 1072 1119 1181 1236 1323 1349 1386 1419 1424 1432 1442 1452 1541 2900 2938 2956 2957 2993 2997 3040", "structure_Å": "C1 0.00 0.00 1.65; H2 0.00 0.65 2.54; H3 -1.59 -0.56 1.31; N4 0.73 -1.14 1.66; C5 1.65 -1.51 2.62; C6 1.43 -1.15 4.05; H7 0.42 -0.75 4.22; H8 1.57 -2.03 4.69; H9 2.16 -0.39 4.38; N10 2.69 -2.15 2.17; C11 3.69 -2.65 3.10; H12 3.24 -3.23 3.92; H13 4.39 -3.30 2.55; H14 4.28 -1.82 3.53; Cu(s) 1.49 0.24 0.03; Cu(s) -1.09 0.26 0.04; Cu(s) 0.33 -2.16 -0.02; Cu(s) 2.92 -2.10 0.15"}}, "notes": ["No barrier was sought between the gas and its adsorbed state."], "run_times": ["a search for a fragment's poses with the learned potential PET-MAD (78 atoms): 1,770 s on 16 vCPUs (Intel Xeon).", "a search for a step's saddles with the learned potential PET-MAD (78 atoms): 595 s on 16 vCPUs (Intel Xeon).", "rev-vdW-DF2 search for a saddle and its ends in our DFT code, with the learned potential PET-MAD choosing the steps (78 atoms): 769 s on 16 vCPUs (AMD EPYC).", "rev-vdW-DF2 relaxation of a slab in our DFT code (64 atoms): 33 s on 16 vCPUs (AMD EPYC).", "rev-vdW-DF2 single point on a slab in our DFT code, with a search for lower electronic states, 3 runs (64 to 78 atoms): 22 to 1,071 s each on 16 vCPUs (AMD EPYC, Intel Xeon).", "r²SCAN+rVV10 single point on a slab in our DFT code, with a search for lower electronic states, 2 runs (64 to 78 atoms): 210 to 556 s each on 16 vCPUs (AMD EPYC, Intel Xeon).", "optB88-vdW single point on a slab in our DFT code, with a search for lower electronic states, 2 runs (64 to 78 atoms): 73 to 108 s each on 16 vCPUs (AMD EPYC, Intel Xeon).", "RPBE single point on a slab in our DFT code, with a search for lower electronic states, 2 runs (64 to 78 atoms): 46 to 50 s each on 16 vCPUs (AMD EPYC).", "searches for saddles and their ends with a learned potential, and not DFT (78 atoms): 21 s on one shared H100.", "rev-vdW-DF2 force constants of an adsorbate by finite differences in our DFT code, 3 runs (78 atoms): 298 to 1,174 s each on 16 vCPUs (AMD EPYC, Intel Xeon)."]}